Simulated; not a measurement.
{"property": "charge levels of a point defect", "host": "monoclinic HfO₂", "formula": "HfO2", "space_group": "P2_1/c", "defect": "Ti on a site of Hf", "symbol": "Ti_Hf", "method": "The defects' values and the gaps are calculated by DFT, and not measured. The main ones are the hybrid HSE06's, with PBE0's and r²SCAN's beside them where those were obtained. The program is the DFT code, a plane-wave PAW code, at 420 eV, with one mean-value k-point in each supercell. In every functional the cell is held at r²SCAN's lattice, and the host's sites and the distances between them are r²SCAN's. At each charge r²SCAN relaxed many starts in the small cell (sites, bonds made or broken, spins and random moves), and the best of those in the main cell. HSE06 then relaxed the best few at the charges that might be stable, with further starts where a carrier might settle on one atom. PBE0, whose gap is wider, relaxed HSE06's lowest states again. Charged cells have Kumagai and Oba's correction (Phys. Rev. B 89, 195205), by our own code, with the static permittivity. Band edges are the perfect crystal's in the same functional, a hybrid's from a coarse mesh plus r²SCAN's change to a fine one, and they aren't shifted to the measured gap. As a check of the size, r²SCAN's lowest structures were relaxed again in the large cell. There is no spin–orbit coupling, dispersion term or vibrational energy. Each run's spin is collinear and fixed. Open shells with no net spin were tried only on dangling bonds in a covalent crystal, or where some moments had turned over by themselves. Holes on separate anions were mostly tried only with parallel spins, so their net spin is undecided.", "known_error": "Against 60 measured levels of pairs, most of them in Si and none a deep one in an oxide, this method's HSE06 missed by 0.09 eV on average and by at most 0.42, so close levels or spins may be in the wrong order, and 14 of the 60 came out metastable or at or beyond a band's edge. Against 18 measured binding energies HSE06 missed by 0.21 eV on average and by at most 0.74, nearly always binding too strongly. Other functionals' values weren't checked against measurements. Levels in wide-gap oxides and nitrides are probably less sure, since they move with the share of exact exchange. The large cell moved about 95% of r²SCAN's levels and bindings by 0.09 eV or less, though it tends to move a layered host's further. Searching 61 defects again, with three times the random moves, found a lower state in HSE06 for 5 of them, by 0.2 to 0.5 eV, and at 7 of 183 stable charges.", "definitions": "Each charge has the lowest sites, shape and spin that were found for it, so a level may join states on unlike sites. Levels are thermodynamic. Stable charges, structures and unlabelled values are HSE06's. A level at or just beyond an edge is of a localised state, and may lie inside the real gap, above all where HSE06's is too narrow. Another functional's values are for the same charges, from its own valence band, and may lie outside its own gap. They're left out where no such state was obtained in it, or its lowest isn't counted. A state isn't counted if a carrier has over 30% of its weight spread on the far half of the atoms, so shallow, hydrogen-like levels are missing, and such a donor or acceptor shows as charged across the gap. Nor is one in which the host breaks down at an extreme charge, by joining its anions with more holes than the parts bring or by further atoms leaving their sites, though most that have a milder charge's shape do count, as do most pairs with v_O at +2. Such states weren't searched in full. A state's energy is its cell's less the perfect cell's, with its electrons exchanged at the valence band's top and no reservoir for its atoms. Its nearest atoms are in Å from its middle. An atom's moment is the spin in its share of the cell, which can be a neighbour's dangling bond's. A small v is a vacancy.", "band_gap_eV": {"HSE06": 5.69, "PBE0": 6.45, "r2SCAN": 4.59}, "stable_charges_in_HSE06": [1, 0, -1, -2], "charge_transition_levels": [{"transition": "(+1/0)", "above_valence_band_eV": {"HSE06": 0.31, "PBE0": 0.69}, "below_conduction_band_in_HSE06_eV": 5.38}, {"transition": "(0/-1)", "above_valence_band_eV": {"HSE06": 3.74, "PBE0": 4.12, "r2SCAN": 3.33, "r2SCAN_in_the_large_cell": 3.33}, "below_conduction_band_in_HSE06_eV": 1.95}, {"transition": "(-1/-2)", "above_valence_band_eV": {"HSE06": 5.31, "PBE0": 5.71, "r2SCAN": 4.45, "r2SCAN_in_the_large_cell": 4.45}, "below_conduction_band_in_HSE06_eV": 0.38}], "states": [{"method": "HSE06", "charge": 1, "stable_for_fermi_levels_eV": [0.0, 0.31], "net_spin_μB": 1, "structure": "One Ti lies on a 7-fold site of Hf, with 7 O at 1.87 to 2.23 Å. Its largest moments, in μB, are 0.82 on O.", "energy_eV": {"HSE06": 13224.084}, "of_which_Kumagai_Oba_correction_eV": -0.056, "nearest_atoms": ["Ti 0.00 0.00 0.00", "O -1.26 1.22 0.67", "O 1.43 0.98 -0.93", "O 0.53 -1.48 1.34", "O -1.68 -1.17 -0.24", "O -0.82 0.54 -1.82", "O 1.03 0.95 1.59", "O 0.94 -1.62 -1.20"], "next_state_found": {"method": "HSE06", "higher_by_eV": {"HSE06": 0.16}, "net_spin_μB": 1, "structure": "One Ti lies on a 7-fold site of Hf, with 7 O at 1.89 to 2.22 Å. Its largest moments, in μB, are 0.77 on O and 0.12 on O."}}, {"method": "HSE06", "charge": 0, "stable_for_fermi_levels_eV": [0.31, 3.74], "net_spin_μB": 0, "structure": "One Ti lies on a 7-fold site of Hf, with 7 O at 1.86 to 2.32 Å.", "energy_eV": {"HSE06": 13224.389}, "of_which_Kumagai_Oba_correction_eV": 0, "nearest_atoms": ["Ti 0.00 0.00 0.00", "O -1.04 1.37 0.71", "O -1.54 -1.10 -0.24", "O -0.63 0.60 -1.80", "O 1.60 1.03 -0.91", "O 0.71 -1.44 1.37", "O 1.23 1.02 1.66", "O 1.18 -1.60 -1.20"]}, {"method": "HSE06", "charge": -1, "stable_for_fermi_levels_eV": [3.74, 5.31], "net_spin_μB": 1, "structure": "One Ti lies on a 7-fold site of Hf, with 7 O at 2.02 to 2.31 Å. Its largest moments, in μB, are 0.90 on Ti.", "energy_eV": {"HSE06": 13228.126}, "of_which_Kumagai_Oba_correction_eV": 0.231, "nearest_atoms": ["Ti 0.00 0.00 0.00", "O -1.14 1.47 0.78", "O -1.69 -1.11 -0.24", "O -0.69 0.63 -1.83", "O 1.62 1.11 -0.96", "O 0.67 -1.48 1.47", "O 1.12 -1.58 -1.17", "O 1.18 1.05 1.69"]}, {"method": "HSE06", "charge": -2, "stable_for_fermi_levels_eV": [5.31, 5.69], "net_spin_μB": 2, "structure": "One Ti lies on a 7-fold site of Hf, with 7 O at 2.14 to 2.33 Å. Its largest moments, in μB, are 1.61 on Ti.", "energy_eV": {"HSE06": 13233.435}, "of_which_Kumagai_Oba_correction_eV": 0.653, "nearest_atoms": ["Ti 0.00 0.00 0.00", "O -1.81 -1.11 -0.26", "O -1.25 1.56 0.77", "O -0.80 0.68 -1.90", "O 0.62 -1.53 1.52", "O 1.64 1.16 -1.03", "O 1.09 -1.62 -1.19", "O 1.16 1.09 1.71"]}, {"method": "HSE06", "charge": -4, "stable_for_fermi_levels_eV": null, "net_spin_μB": 0, "structure": "One Ti lies 0.55 Å from a 7-fold site of Hf, with 6 O at 1.98 to 2.58 Å and 1 Hf at 2.70 Å.", "energy_eV": {"HSE06": 13246.803}, "of_which_Kumagai_Oba_correction_eV": 1.946}], "search": {"charges_tried": [-4, -3, -2, -1, 0, 1, 2, 3], "r2SCAN_relaxations_in_the_small_cell": 345, "r2SCAN_relaxations_in_the_main_cell": 22, "HSE06_relaxations": 14}, "host_crystal": {"lattice": "relaxed in r²SCAN", "primitive_cell_Å": ["5.1140 0.0000 -0.0063", "0.0000 5.1815 0.0000", "-0.8642 0.0000 5.2243"], "atoms_Å": ["Hf 0.8923 0.2168 1.5230", "Hf 3.3574 4.9648 3.6950", "Hf 3.7896 2.8075 1.0828", "Hf 0.4602 2.3740 4.1351", "O -0.1845 3.8465 2.7241", "O 4.4343 1.3350 2.4938", "O 4.0022 1.2557 5.1060", "O 0.2476 3.9258 0.1120", "O 1.6318 0.8613 3.4243", "O 2.6180 4.3202 1.7937", "O 2.1859 3.4521 4.4058", "O 2.0639 1.7294 0.8121"], "static_permittivity_in_r2SCAN_xx_yy_zz": [19.8, 18.3, 15.0], "supercells": {"small": {"atoms": 96, "nearest_image_Å": 10.6}, "main": {"atoms": 144, "nearest_image_Å": 12.4, "matrix": [[-1, 2, -1], [1, 2, 1], [2, -1, -1]], "k_point": [0.23, -0.23, -0.208]}, "large": {"atoms": 288, "nearest_image_Å": 15.9}}}, "notes_on_the_results": {"notes_with_values_in_HSE06_unless_they_name_another_method": ["In HSE06 the host traps a hole by itself, 0.10 eV from the band's edge, so a further one that a defect holds no more than 0.05 eV deeper isn't counted."]}, "run_times": ["search of many r²SCAN relaxations, four at a time, in the small cell, 8 runs (96 atoms): 1,123 to 4,779 s each on 16 vCPUs (AMD EPYC, Intel Xeon).", "r²SCAN relaxation, in the main cell, 23 runs: 79 to 669 s each on 8 vCPUs (AMD EPYC).", "HSE06 band edges, in the primitive cell (12 atoms): 17 s on 32 vCPUs (AMD EPYC).", "r²SCAN band edges, in the primitive cell, 2 runs (12 atoms): 8 to 42 s each on 32 vCPUs (AMD EPYC).", "HSE06 relaxation, in the main cell, 15 runs: 7 to 31 s each on one H100.", "r²SCAN relaxation, in the large cell: 94 s on 32 vCPUs (AMD EPYC).", "r²SCAN relaxation, in the large cell, 3 runs: 6 to 11 s each on one H100.", "PBE0 relaxation, in the main cell, 6 runs: 6 to 31 s each on one H100.", "PBE0 band edges, in the primitive cell (12 atoms): 15 s on 32 vCPUs (AMD EPYC)."]}